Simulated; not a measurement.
{"material": "amorphous Mg₀.₈Ta₀.₂O₁.₃ on GaN", "family": "amorphous insulators on GaN and silicon carbide", "design": {"channel": "GaN", "host": "Mg", "guest": "Ta", "share": 0.2, "nitrogen": 0}, "what": "one cell of amorphous Mg₀.₈Ta₀.₂O₁.₃", "formula": "Mg40Ta10O65", "method": "Quenched from the melt with the learned potential PET-MAD, which also gave the vibrations, and relaxed with its cell in r²SCAN (our DFT code). The gap with vibrations is from one snapshot, so its difference from the gap at rest is noisy. A gap is at Γ. It passes over one filled level for every 20 anions, and up to as many empty ones that are spread over fewer than ten atoms. The optical permittivity is from r²SCAN in VASP.", "check_against_measurements": {"summary": "Barriers for holes were compared with 18 photoemission values from three groups, mostly of simple oxides on GaN. A change of insulator within one group's values was 0.63 eV off, against 1.03 eV for predicting no change, but among the metal oxides alone it was hardly better than predicting no change. Barriers for electrons failed the same check (1.6 eV off, no better than no change), and oxynitrides, the interface's own dipole and the other properties are unchecked.", "properties": {"barrier for holes": {"bar": "missed, with an error in a change of 0.63 eV, where 0.5 was allowed and predicting no change gives 1.03", "least_change_taken_as_resolved": "0.65 eV"}}, "failed": {"barrier for electrons": "an error in a change of 1.63 eV, against a bar of 0.50 and 1.60 for predicting no change"}}, "known_limit": "Against 12 measured cases on GaN and SiC, ten of this method's conduction edges were within about 0.8 eV, as often high as low. MgO's was about 3 eV too low, and that of an oxide of Al and Ti 1.5 eV too high. So a change in the barrier for electrons between insulators was no better than predicting none.", "caveats": ["By our own rule, a cell is partly crystallised if its cations' strongest Bragg peak is over half a perfect crystal's. Glassy ones have 0.15 to 0.4 of it, and some lie between.", "The hybrid's gaps of these glasses can miss those of real films by about 2 eV either way. Silica's is 9.9 eV against a measured 8.9 (Afanas'ev and Stesmans, 2000), and MgO's barriers on GaN are 2.3 eV for holes and 0.1 for electrons, against a measured 1.2 and 2.8 (Supardan and colleagues, 2019)."], "quench_ps": 13.8, "partly_crystallised": false, "density_g_cm3": 4.482, "optical_permittivity_zz": 3.118, "gap_ev": {"r2scan": 4.001, "hse06": 5.022, "dielectric_dependent_pbe0": 6.435, "dielectric_dependent_pbe0_with_vibrations": 6.058}, "cations": {"Mg": {"anions_around": 4.725, "median_bond_angstrom": 2.046}, "Ta": {"anions_around": 5.3, "median_bond_angstrom": 1.941}}, "largest_force_left_ev_angstrom": 0.033, "structure_from_learned_potential": {"lattice_angstrom": [[11.198, 0.0, 0.0], [0.0, 11.198, 0.0], [0.0, 0.0, 11.198]], "sites_fractional": [["Mg", 0.8508, 0.0281, 0.1836], ["O", 0.5054, 0.8393, 0.9714], ["O", 0.0049, 0.7942, 0.9433], ["O", 0.1201, 0.7073, 0.7507], ["O", 0.4062, 0.4918, 0.3489], ["O", 0.5765, 0.052, 0.3238], ["Mg", 0.0133, 0.7355, 0.6031], ["Mg", 0.6866, 0.9072, 0.3749], ["O", 0.0311, 0.3749, 0.0743], ["Mg", 0.4818, 0.2616, 0.0737], ["O", 0.6383, 0.9309, 0.5428], ["O", 0.0652, 0.4331, 0.6666], ["Mg", 0.9217, 0.5065, 0.0772], ["Mg", 0.2635, 0.7764, 0.4605], ["Ta", 0.5464, 0.2091, 0.3545], ["O", 0.7733, 0.4219, 0.0335], ["O", 0.1923, 0.2509, 0.8632], ["Mg", 0.0681, 0.3691, 0.8917], ["Ta", 0.8167, 0.9957, 0.9184], ["O", 0.374, 0.7922, 0.6969], ["Mg", 0.9756, 0.2108, 0.0693], ["Mg", 0.8418, 0.4539, 0.8386], ["O", 0.0187, 0.9547, 0.1864], ["O", 0.7677, 0.1817, 0.5618], ["Mg", 0.2646, 0.1604, 0.9946], ["Mg", 0.4089, 0.4735, 0.1631], ["O", 0.9362, 0.1934, 0.2514], ["O", 0.9245, 0.9025, 0.6239], ["O", 0.1481, 0.1688, 0.1225], ["O", 0.6896, 0.5302, 0.8252], ["O", 0.1783, 0.5085, 0.8817], ["O", 0.5633, 0.4112, 0.1303], ["Ta", 0.8072, 0.6294, 0.363], ["O", 0.6669, 0.5906, 0.2857], ["Mg", 0.6975, 0.3464, 0.5288], ["Mg", 0.2373, 0.8476, 0.7987], ["O", 0.2553, 0.6058, 0.5483], ["O", 0.4037, 0.6447, 0.1628], ["O", 0.771, 0.5091, 0.4889], ["Mg", 0.6556, 0.0744, 0.6402], ["Mg", 0.8749, 0.716, 0.8448], ["O", 0.5551, 0.4543, 0.597], ["Mg", 0.5805, 0.8385, 0.8176], ["O", 0.1051, 0.628, 0.1088], ["O", 0.4239, 0.2494, 0.7444], ["O", 0.8869, 0.4933, 0.2535], ["Mg", 0.7611, 0.8165, 0.6239], ["Mg", 0.87, 0.1519, 0.4152], ["O", 0.6847, 0.3045, 0.3425], ["O", 0.3552, 0.4812, 0.7149], ["Mg", 0.2562, 0.7329, 0.1689], ["Mg", 0.7129, 0.4304, 0.213], ["Mg", 0.9685, 0.8699, 0.3314], ["Mg", 0.4308, 0.6831, 0.9958], ["O", 0.587, 0.2973, 0.9267], ["Mg", 0.5174, 0.142, 0.8506], ["O", 0.636, 0.6408, 0.0351], ["O", 0.1452, 0.4267, 0.3027], ["Mg", 0.323, 0.4014, 0.8863], ["Mg", 0.4396, 0.9346, 0.2922], ["Mg", 0.0825, 0.935, 0.0248], ["O", 0.2698, 0.3538, 0.52], ["Mg", 0.979, 0.3542, 0.2935], ["O", 0.5767, 0.8268, 0.2617], ["O", 0.222, 0.9884, 0.9257], ["O", 0.8141, 0.3941, 0.6711], ["O", 0.3271, 0.3528, 0.0589], ["O", 0.9483, 0.5688, 0.9142], ["O", 0.7638, 0.8585, 0.8168], ["O", 0.9172, 0.7201, 0.2677], ["O", 0.7712, 0.7609, 0.456], ["O", 0.5976, 0.7289, 0.6712], ["O", 0.0239, 0.1492, 0.664], ["O", 0.4282, 0.2424, 0.2502], ["O", 0.8157, 0.1299, 0.0435], ["Ta", 0.1107, 0.6586, 0.9407], ["Mg", 0.4368, 0.6268, 0.6322], ["O", 0.2601, 0.7444, 0.961], ["Ta", 0.4792, 0.8695, 0.5838], ["Mg", 0.509, 0.6689, 0.3081], ["Mg", 0.7531, 0.2596, 0.9522], ["O", 0.3771, 0.9352, 0.4681], ["O", 0.9896, 0.6022, 0.4662], ["Ta", 0.9308, 0.4783, 0.5733], ["Ta", 0.6107, 0.489, 0.9712], ["O", 0.3109, 0.8992, 0.1828], ["O", 0.9618, 0.3424, 0.4712], ["O", 0.7295, 0.1079, 0.8146], ["O", 0.7699, 0.911, 0.0576], ["O", 0.4328, 0.1096, 0.0005], ["O", 0.1765, 0.9714, 0.6836], ["O", 0.0964, 0.8518, 0.4728], ["O", 0.8685, 0.6434, 0.6735], ["Mg", 0.3714, 0.9438, 0.0216], ["Mg", 0.1922, 0.551, 0.7079], ["O", 0.9083, 0.294, 0.8674], ["O", 0.978, 0.0308, 0.904], ["Ta", 0.0564, 0.9939, 0.575], ["O", 0.5202, 0.9882, 0.7259], ["Mg", 0.1825, 0.3389, 0.1449], ["O", 0.5105, 0.232, 0.5176], ["Mg", 0.0913, 0.0918, 0.2631], ["Mg", 0.1047, 0.2722, 0.5591], ["Mg", 0.1243, 0.0974, 0.8103], ["Mg", 0.8656, 0.2196, 0.7111], ["O", 0.0736, 0.1067, 0.4426], ["O", 0.4492, 0.5223, 0.9319], ["O", 0.4548, 0.7243, 0.4778], ["O", 0.8371, 0.9883, 0.3528], ["Mg", 0.6894, 0.5696, 0.6565], ["Ta", 0.2576, 0.5061, 0.4094], ["O", 0.2125, 0.6589, 0.331], ["Mg", 0.6314, 0.8058, 0.0969], ["Mg", 0.05, 0.6057, 0.2761], ["Ta", 0.4181, 0.3532, 0.6215]]}, "structure_after_r2scan": {"lattice_angstrom": [[11.285, -0.213, -0.117], [-0.213, 11.224, -0.15], [-0.117, -0.15, 11.185]], "sites_fractional": [["Mg", 0.8529, 0.0274, 0.1868], ["O", 0.5059, 0.8408, 0.9765], ["O", 0.0089, 0.8001, 0.941], ["O", 0.1176, 0.7043, 0.7498], ["O", 0.4052, 0.4951, 0.3388], ["O", 0.573, 0.0439, 0.347], ["Mg", 0.9973, 0.7364, 0.6152], ["Mg", 0.6882, 0.9046, 0.3842], ["O", 0.0284, 0.3686, 0.0802], ["Mg", 0.487, 0.2628, 0.0667], ["O", 0.6415, 0.9239, 0.5521], ["O", 0.0688, 0.4293, 0.6466], ["Mg", 0.9241, 0.5041, 0.0762], ["Mg", 0.2509, 0.7765, 0.473], ["Ta", 0.5561, 0.2044, 0.3492], ["O", 0.7715, 0.4231, 0.0327], ["O", 0.1911, 0.2513, 0.8707], ["Mg", 0.0673, 0.3636, 0.8982], ["Ta", 0.8219, 0.0035, 0.9241], ["O", 0.3667, 0.792, 0.6926], ["Mg", 0.9807, 0.1977, 0.0647], ["Mg", 0.8453, 0.4573, 0.8288], ["O", 0.018, 0.9548, 0.1901], ["O", 0.7544, 0.1852, 0.5603], ["Mg", 0.2666, 0.1616, 0.0004], ["Mg", 0.4151, 0.479, 0.1532], ["O", 0.939, 0.1849, 0.2466], ["O", 0.9228, 0.9095, 0.6256], ["O", 0.1513, 0.1679, 0.1268], ["O", 0.6882, 0.5147, 0.8188], ["O", 0.1694, 0.5085, 0.8802], ["O", 0.5658, 0.4157, 0.1251], ["Ta", 0.8075, 0.628, 0.3679], ["O", 0.6688, 0.5863, 0.2846], ["Mg", 0.6824, 0.3491, 0.546], ["Mg", 0.235, 0.8488, 0.7971], ["O", 0.2623, 0.6037, 0.5488], ["O", 0.4057, 0.6485, 0.1598], ["O", 0.7697, 0.5012, 0.4871], ["Mg", 0.6639, 0.0676, 0.6494], ["Mg", 0.8611, 0.7223, 0.8613], ["O", 0.5485, 0.4678, 0.606], ["Mg", 0.5809, 0.8479, 0.8251], ["O", 0.102, 0.6312, 0.1076], ["O", 0.4132, 0.2404, 0.7244], ["O", 0.8895, 0.4922, 0.2544], ["Mg", 0.7624, 0.818, 0.6346], ["Mg", 0.8432, 0.1671, 0.4028], ["O", 0.7037, 0.2831, 0.3234], ["O", 0.3483, 0.4776, 0.719], ["Mg", 0.259, 0.7316, 0.1702], ["Mg", 0.7162, 0.4258, 0.2099], ["Mg", 0.9665, 0.8737, 0.3329], ["Mg", 0.4257, 0.6853, 0.9921], ["O", 0.5854, 0.2936, 0.9181], ["Mg", 0.499, 0.1429, 0.8401], ["O", 0.6517, 0.647, 0.0249], ["O", 0.1426, 0.4283, 0.3021], ["Mg", 0.3152, 0.4054, 0.8886], ["Mg", 0.4405, 0.926, 0.2964], ["Mg", 0.0889, 0.939, 0.0329], ["O", 0.2708, 0.3559, 0.51], ["Mg", 0.9785, 0.3504, 0.2734], ["O", 0.58, 0.8246, 0.2636], ["O", 0.2215, 0.9882, 0.9269], ["O", 0.8246, 0.391, 0.6645], ["O", 0.328, 0.3511, 0.0598], ["O", 0.9427, 0.5749, 0.9174], ["O", 0.7616, 0.8661, 0.8235], ["O", 0.9173, 0.7187, 0.2752], ["O", 0.7685, 0.7571, 0.4619], ["O", 0.5907, 0.7313, 0.6857], ["O", 0.0242, 0.1509, 0.6626], ["O", 0.4452, 0.2272, 0.2365], ["O", 0.8071, 0.1347, 0.0446], ["Ta", 0.1059, 0.6622, 0.9378], ["Mg", 0.4386, 0.6241, 0.6381], ["O", 0.2598, 0.7443, 0.9588], ["Ta", 0.4804, 0.8618, 0.5853], ["Mg", 0.5142, 0.6665, 0.3099], ["Mg", 0.7521, 0.2613, 0.9455], ["O", 0.375, 0.9198, 0.469], ["O", 0.9831, 0.6019, 0.4749], ["Ta", 0.933, 0.4574, 0.5526], ["Ta", 0.6153, 0.492, 0.9682], ["O", 0.3133, 0.899, 0.18], ["O", 0.9587, 0.3242, 0.4534], ["O", 0.7491, 0.109, 0.8092], ["O", 0.774, 0.9133, 0.0592], ["O", 0.43, 0.1106, 0.9938], ["O", 0.1742, 0.9725, 0.6867], ["O", 0.0888, 0.8494, 0.4756], ["O", 0.8497, 0.6667, 0.6882], ["Mg", 0.3724, 0.9447, 0.0219], ["Mg", 0.1897, 0.5508, 0.7048], ["O", 0.907, 0.3008, 0.8643], ["O", 0.9848, 0.0461, 0.9254], ["Ta", 0.0577, 0.9957, 0.5741], ["O", 0.5233, 0.991, 0.7315], ["Mg", 0.1846, 0.3394, 0.146], ["O", 0.5153, 0.2633, 0.5019], ["Mg", 0.0932, 0.095, 0.2685], ["Mg", 0.109, 0.2635, 0.5463], ["Mg", 0.1248, 0.0959, 0.8132], ["Mg", 0.8687, 0.2177, 0.7082], ["O", 0.0985, 0.1048, 0.4462], ["O", 0.4512, 0.5218, 0.9366], ["O", 0.4704, 0.7176, 0.4822], ["O", 0.8366, 0.9909, 0.3566], ["Mg", 0.6882, 0.5828, 0.6606], ["Ta", 0.2613, 0.5091, 0.4044], ["O", 0.2141, 0.6615, 0.3328], ["Mg", 0.6341, 0.8074, 0.0988], ["Mg", 0.0492, 0.609, 0.2772], ["Ta", 0.4122, 0.3575, 0.6178]]}, "run_times": ["r²SCAN and HSE06 on the channel's crystal in our DFT code (4 atoms): 11 s on 16 vCPUs (Intel Xeon).", "melt, quench and vibrations of the glass with PET-MAD, 6 runs (115 atoms): 1,229 to 3,295 s each on 4 vCPUs (AMD EPYC, Intel Xeon).", "r²SCAN relaxation of the glass in our DFT code, 6 runs (115 atoms): 214 to 335 s each on 16 vCPUs (AMD EPYC, Intel Xeon).", "levels of the glass in our DFT code, once with HSE06 and twice with dielectric-dependent PBE0, 6 runs (115 atoms): 270 to 458 s each on 16 vCPUs (AMD EPYC, Intel Xeon).", "melt and quench of the insulator on the channel with PET-MAD, 10 runs (292 atoms): 1,232 to 1,845 s each on 16 vCPUs (AMD EPYC, Intel Xeon).", "r²SCAN relaxation of the stack in our DFT code, 10 runs (382 atoms): 300 to 1,001 s each on 16 vCPUs (AMD EPYC, Intel Xeon)."]}